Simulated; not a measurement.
{"formula": "Tl2SrO4", "space_group": "Pnma", "property": "band gap", "method": {"name": "HSE06, without phonons or spin–orbit coupling, but for the values that name the coupling", "program": "our DFT code", "known_error": "In our tests on 150 semiconductors to which it gave 1 to 4 eV, HSE06 missed the measured gap by 0.3 eV on average, and was up to about 1 eV too narrow in ionic ones."}, "notes": ["The change that spin–orbit coupling makes to the gap is from HSE06 made self-consistent with it."], "caution": "The crystal's structure or ground state is in some doubt; see the notes after the results.", "values": {"band_gap_eV": 1.19, "gap_type": "direct", "valence_top_at": "Γ", "conduction_bottom_at": "Γ", "least_direct_gap_eV": 1.19, "band_gap_with_spin_orbit_eV": 1.17, "least_direct_gap_with_spin_orbit_eV": 1.17}, "structure": {"cell": {"a": 10.076, "b": 3.43, "c": 11.767}, "sites": [["Tl", "4c", 0.0769, 0.25, 0.3907], ["Tl", "4c", 0.0789, 0.25, 0.8917], ["Sr", "4c", 0.246, 0.25, 0.1514], ["O", "4c", 0.0864, 0.25, 0.5745], ["O", "4c", 0.2883, 0.25, 0.8211], ["O", "4c", 0.3748, 0.25, 0.5233], ["O", "4c", 0.4817, 0.25, 0.2795]], "relaxed_in": "r²SCAN", "starting_structure": "a measured one from the Crystallography Open Database"}, "ground_state": {"method": "r²SCAN", "program": "our DFT code", "energy_above_hull_meV_per_atom": 0, "band_gap_eV": 0.47, "band_gap_with_spin_orbit_eV": 0.46, "magnetic_order": "none"}, "notes_on_the_results": {"notes": ["The coupling changes the ground state's gap, and its direct gaps on average, by so little that the bands are taken not to be inverted by it.", "The remaining notes are on the crystal's structure and ground state.", "Only estimates put some other structures of this formula higher, so one may still be lower. They rest partly on a stored DFT result in ABINIT's r²SCAN, shifted by a fit to the scale of our DFT code's r²SCAN, and partly on a structure that a learned potential relaxed, and DFT didn't."]}, "run_times": {"this_property": ["Our DFT code, HSE06 single point with band energies (28 atoms, 48 k-points, bands at 5 k-points): 71 s on 32 vCPUs (AMD EPYC).", "Our DFT code, HSE06 single point with band energies, 2 runs (28 atoms, bands at 4 k-points): 31 s (12 k-points) and 62 s (24 k-points) on 16 vCPUs (AMD EPYC).", "Our DFT code, HSE06+SOC single point (28 atoms, 24 k-points): 3.3 min on 32 vCPUs (AMD EPYC).", "Together these used 2.8 vCPU-hours."]}}